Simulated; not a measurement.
{"formula": "MgPtAu2O4", "space_group": "P2/m", "property": "Mössbauer parameters", "of": {"nucleus": "197Au"}, "method": {"name": "r²SCAN", "program": "dft", "known_error": "Those of linear gold(I) were 11 to 38% too small, and those of square-planar gold(III) up to 1.9 mm/s off, most of all where the measured one is near zero."}, "notes": ["Spin–orbit coupling is left out, which can move the gradients at and beside Pt and Au. In our tests it moved some heavy elements' by next to nothing, and Bi's in Bi₂Se₃ by over half."], "caution": "The crystal's structure or ground state is in some doubt; see the notes after the results.", "values": {"sites": {"Au1": {"isomer_shift_mm_per_s": null, "quadrupole_splitting_mm_per_s": -3.0, "Vzz_1e21_V_per_m2": -26.3, "asymmetry": 0.68, "Vzz_axis": "towards a neighbouring O"}, "Au2": {"isomer_shift_mm_per_s": null, "quadrupole_splitting_mm_per_s": -2.3, "Vzz_1e21_V_per_m2": -20.1, "asymmetry": 0.7, "Vzz_axis": "towards a neighbouring O"}}}, "structure": {"cell": {"a": 5.358, "b": 3.121, "c": 6.373, "beta": 106.46}, "sites": [["Mg", "1a", 0, 0, 0], ["Pt", "1e", 0.5, 0.5, 0], ["Au", "1f", 0, 0.5, 0.5], ["Au", "1g", 0.5, 0, 0.5], ["O", "2m", 0.3981, 0, 0.1625], ["O", "2n", 0.115, 0.5, 0.8354]], "relaxed_in": "r²SCAN", "starting_structure": "a calculated one, made by putting other elements into a structure from the Materials Project or the Crystallography Open Database and relaxing it with the learned potential PET-OMat"}, "ground_state": {"method": "r²SCAN", "program": "dft", "energy_above_hull_meV_per_atom": 0, "magnetic_order": "none"}, "notes_on_the_results": {"notes": ["The parameters are for atoms at rest. Velocities are for the γ ray of 77.3 keV. The splitting has the sign of eQVzz, for the ground level's tabulated quadrupole moment Q of +547 mb (Stone, IAEA, INDC(NDS)-0833, 2021). A site's number counts its element's sites in the structure's order.", "At Au1 the isomer shift comes out as +0.55 mm/s.", "At Au2 the isomer shift comes out as −0.58 mm/s.", "By Löwdin's projections in the DFT code, Au1's d orbitals hold 9.53 electrons, and dxy + dx²−y² − (dxz + dyz)/2 − dz² is +0.37, with z along the axis of Vzz; Au2's d orbitals hold 9.57 electrons, and dxy + dx²−y² − (dxz + dyz)/2 − dz² is +0.32, with z along the axis of Vzz. These counts move charge from anions to cations, so they compare only between sites with like neighbours, and to about 0.03 electron. A positive imbalance makes Vzz more positive, but uneven p orbitals, which aren't counted, often outweigh it.", "The isomer shift is against a source in Pt, from the density at the nucleus by a straight line that is fitted to the measured shifts of 12 sites. It misses those by nearly a fifth of their range, so the shift isn't given as a value.", "The remaining notes are on the crystal's structure and ground state.", "In r²SCAN, a gap as narrow as this crystal's is often half the real one, or less."]}, "run_times": {"this_property": ["r²SCAN single point with electric field gradients (8 atoms, 360 k-points): 22 s on 4 vCPUs (Intel Xeon).", "r²SCAN single point (8 atoms, 360 k-points): 22 s on 4 vCPUs (AMD EPYC).", "Together these used 2.9 vCPU-minutes."]}}